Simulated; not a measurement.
{"formula": "Mg3Ni2RhIn3", "space_group": "P-62m", "property": "relaxed structure and formation energy", "method": {"name": "r²SCAN", "program": "dft", "known_error": "On alloys and other crystals with few anions or none in our tests, it missed measured formation enthalpies by 0.05 eV per atom and volumes by 1.5% on average. Its competing phases and elements may have used any of our builds. Put on one zero, their energies agreed within 0.13 meV per atom in nine of ten, but about one magnetic run in fifty ended in another state."}, "notes": ["A learned potential took the relaxation's first steps, and DFT finished it. No distortion of lower symmetry was looked for, except any that an order of spins or orbitals brings, so the crystal may be unstable against one.", "The hull is built from a list of measured and predicted phases of these elements, in the same method. Most of those were relaxed by a learned potential and then loosely by DFT, which in a few left the potential's cell as it was.", "In our tests the cohesive energies of 22 transition metals missed by 0.4 eV per atom on average, and a compound carries its elements' errors in proportion.", "The states at the Fermi level are averaged over about 0.1 eV.", "The formation energy is relative to hcp Mg, ferromagnetic fcc Ni, fcc Rh and tetragonal In.", "Our list of phases has no other structure of this formula, so none was compared."], "structure": {"cell": {"a": 7.523, "c": 3.121}, "sites": [["Mg", "3f", 0.2791, 0, 0], ["Ni", "2c", "1/3", "2/3", 0], ["Rh", "1b", 0, 0, 0.5], ["In", "3g", 0.6185, 0, 0.5]], "relaxed_in": "r²SCAN", "before_relaxation": {"source": "a calculated one from the Alexandria database", "space_group": "P-62m", "cell": {"a": 7.562, "c": 3.199}, "sites": [["Mg", "3f", 0.2781, 0, 0], ["Ni", "2c", "1/3", "2/3", 0], ["Rh", "1b", 0, 0, 0.5], ["In", "3g", 0.6174, 0, 0.5]]}}, "values": {"formation_energy_eV_per_atom": -0.21, "energy_above_hull_meV_per_atom": 106, "cohesive_energy_eV_per_atom": 3.22, "band_gap_eV": 0.0, "states_at_fermi_level_per_eV_per_atom": 0.45, "unenhanced_sommerfeld_coefficient_mJ_per_K2_per_mol_of_atoms": 1.06, "density_g_per_cm3": 6.92, "volume_Å3_per_atom": 16.99, "magnetic_order": "none", "dimensions_of_bonding": 3, "is_polar": false, "nearest_neighbours_Å": {"Mg–Rh": 2.62, "Mg–Ni": 2.73, "Ni–In": 2.82}, "neighbours": {"Mg": "2 Rh at 2.62 Å, 2 Ni at 2.73 Å, 6 In (2 at 2.99 and 4 at 3.01 Å) and 2 Mg at 3.12 Å [anticuboctahedron]", "Ni": "3 Mg at 2.73 Å, 6 In at 2.82 Å and 2 Ni at 3.12 Å", "Rh": "6 Mg at 2.62 Å, 3 In at 2.87 Å and 2 Rh at 3.12 Å", "In": "4 Ni at 2.82 Å, 1 Rh at 2.87 Å, 6 Mg (2 at 2.99 and 4 at 3.01 Å) and 2 In at 3.12 Å"}, "lowest_mixture_of_other_formulas": [{"formula": "MgNiIn", "space_group": "Fddd", "share_of_atoms": 0.667, "formation_energy_eV_per_atom": -0.218, "structure_is_from": "Alexandria"}, {"formula": "MgRhIn", "space_group": "P4_2/mmc", "share_of_atoms": 0.333, "formation_energy_eV_per_atom": -0.513, "structure_is_from": "Alexandria"}], "energy_above_that_mixture_meV_per_atom": 106}, "notes_on_the_results": {"notes": ["No lower state came from starting with parallel or opposed spins."]}, "run_times": {"relaxation_and_ground_state": ["The learned potential PET-OMat, first guess at the structure, which DFT may not use (9 atoms): 7 s on 4 vCPUs (AMD EPYC).", "r²SCAN single point, 11 runs: from 12 s (9 atoms, 275 k-points, light settings) to 58 s (18 atoms, 150 k-points, spin-polarised, light settings) on 4 vCPUs (Intel Xeon), summing to 5.3 min.", "r²SCAN single point (18 atoms, 198 k-points, spin-polarised, light settings): 32 s on 16 vCPUs (AMD EPYC).", "r²SCAN relaxation (9 atoms, 300 k-points, 5 steps): 27 s on 4 vCPUs (Intel Xeon).", "r²SCAN relaxation (9 atoms, 784 k-points, 4 steps): 12 s on 16 vCPUs (AMD EPYC).", "r²SCAN single point with band energies (9 atoms, 351 k-points, bands at 152 k-points): 9 s on 16 vCPUs (AMD EPYC).", "Together these used 38 vCPU-minutes."]}}